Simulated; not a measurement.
{"formula": "FeSnSbO6", "space_group": "P-31c", "property": "refractive index and optical absorption", "method": {"name": "r²SCAN+U by independent particles, moved to HSE06's gap, without excitons, local fields, phonons or spin–orbit coupling", "program": "dft", "known_error": "We have no test on magnets, and in our tests on 54 other crystals with direct gaps over 1.2 eV, it missed the refractive index measured below the gap by 3% on average."}, "notes": ["In a magnet one shift for all transitions is crude, and those within an ion's own shell, which colour many such crystals, are missing. If p, d or f levels of Sb form a band edge, spin–orbit coupling mixes them, which can brighten a weak or forbidden transition, though not one that parity forbids.", "The onsets share the error of HSE06's gap. In our tests on 44 magnetic insulators of 3d metals, HSE06 missed the measured gap, mostly an edge of absorption, by 0.7 eV on average, and was usually too wide.", "The remaining notes are on the crystal's structure and ground state.", "In our tests on oxides, the gap in r²SCAN with a U missed measured ones by 0.5 eV on average, and was about as often too wide as too narrow.", "r²SCAN+U can choose the wrong magnetic order, or give one to a crystal that really has none."], "structure": {"cell": {"a": 5.193, "c": 8.752}, "sites": [["Fe", "2b", 0, 0, 0], ["Sn", "2c", "1/3", "2/3", 0.25], ["Sb", "2d", "2/3", "1/3", 0.25], ["O", "12i", 0.0108, 0.3428, 0.6274]], "relaxed_in": "r²SCAN+U (U = 2.5 eV on Fe)", "starting_structure": "a calculated one from the Alexandria database"}, "values": {"refractive_index_at_long_wavelengths": 2.07, "electronic_permittivity": 4.29, "refractive_index_at_589_nm": 2.15, "refractive_index_at_589_nm_by_polarisation": {"across c": 2.16, "along c": 2.12}, "birefringence_at_long_wavelengths": 0.055, "birefringence_at_589_nm": 0.045, "abbe_number": 18, "onset_of_direct_absorption_at_1_per_μm_eV": 3.57, "onset_above_band_gap_eV": 0.06, "onset_of_direct_absorption_at_10_per_μm_eV": 3.69, "direct_absorption_at_589_nm_per_μm": 0, "efficiency_of_an_ideal_solar_cell_0.5_μm_thick_by_direct_absorption_percent": 1.0}, "ground_state": {"method": "r²SCAN+U", "program": "dft", "energy_above_hull_meV_per_atom": 122, "magnetic_order": "antiferromagnetic"}, "notes_on_the_results": {"notes": ["Every transition is moved up by 1.09 eV, which makes the least direct gap 3.51 eV, as in HSE06. That is also its band gap.", "The transition across r²SCAN+U's least direct gap, at L, is weak: its Kane energy 2|p|²/m is 0.03 eV, as a mean over polarisations (0.04 across c and 0.00 along c). No transition at that point up to 3.0 eV higher has a mean Kane energy of 1 eV.", "The polarisations' onsets lie close together: their spread, from where one reaches 1 per μm to where all do, is 0.06 eV.", "Up to 11 eV, the mean ε₂, smoothed by 0.1 eV, has peaks of 2.7 at 3.8 eV, 4.0 at 5.1 eV, 3.1 at 6.7 eV and 5.2 at 10.6 eV.", "The remaining notes are on the crystal's structure and ground state.", "The crystal lies 122 meV per atom above another structure of this formula, one built by analogy with a form of CrSnSbO₆, in space group P4_2nm."]}, "run_times": {"this_property": ["HSE06 single point with band energies (18 atoms, 48 k-points, bands at 3 k-points, spin-polarised): 87 s on 16 vCPUs (Intel Xeon).", "r²SCAN+U single point with independent-particle optics (18 atoms, 245 k-points, 139 bands, k·p interpolation between the k-points, spin-polarised): 27 s on 16 vCPUs (AMD EPYC).", "r²SCAN+U single point with independent-particle optics (18 atoms, 245 k-points, 1 k-point for the optics, 35 empty bands, spin-polarised): 58 s on 16 vCPUs (Intel Xeon).", "Together these used 46 vCPU-minutes."]}}